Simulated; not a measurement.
{"kind": "the pinning of a ferroelectric domain wall by a point defect", "material": "ZnO", "phase": "wurtzite (P6₃mc), whose non-polar parent has flat hexagonal layers. That phase is assumed, and needn't be the stable one, nor switch in practice", "condition": "on its own relaxed lattice", "wall": "180° wall on (10-10), the zigzag inversion boundary IDB*", "defect": "Li in place of Zn, with a charge of −1", "site": "at (0.333, 0.667, 0) of the non-polar parent's cell", "method": "Plane-wave PAW DFT at 0 K, with no applied field and no zero-point energy, in our DFT code, whose builds are named with the runs below. The main method is r²SCAN+rVV10, on whose forces the structures were relaxed. The periodic cell has 216 sites and two walls, and is 25 Å long. Its vectors are held at the clean cell's, midway through a step. The defect repeats every 9.7 Å along the wall, one to 101 Å², and every energy is for that area. A uniform background balances its charge, with no correction. Its images make a charged sheet, whose field can attract a wall that is more polarisable than a domain. One wall was put at 4 places, 2.8 Å apart. At each, the defect began on its own site, wherever the switching had carried that, and its diffusion wasn't searched. Deep in a domain the defect lies 7.5 Å or more from either wall. Each time DFT relaxed it, the learned potential PET-MAD then relaxed 11 shaken copies, and DFT tried the lowest other forms that it found, and those from the wall's other places, if any. A wall's stated distance leaves out any slide or lean of under a fifth of a step. At its lowest place, the host's moves and any empty site count from a clean cell whose wall lies only about there, which can shift them by 0.1 Å or more. A climbing elastic band joins each place to the next. It began on the clean wall's path, and on another too where PET-MAD found a lower one from other orders of the moving rows. The wall was held flat, so that all the rows of atoms in one plane reverse together, and PET-MAD proposed the band's steps. A wall that moves row by row meets lower barriers. The values in r²SCAN, PBEsol, LDA and HSE06 are single points on the main method's structures, stretched to each one's own lattice, which tend to agree better than separate relaxations would. Our DFT code's energies are on a shifted 2×2×1 k-mesh, at a cutoff of 540 eV (510 in HSE06). Its search for lower electronic states was on for each of those points, which were closed shells, without spin.", "numerical_checks": "For 55 cases in AlN, GaN and ZnO, a cell of 1.5 or 2 times the area, with longer columns, changed 54 bindings by 0.012 eV on average (7% of their mean size, and 0.15 eV at most, though some under 0.04 eV rose by half or more), and one by 0.22 eV, or 46% (GaN's N vacancy with a charge of +3, which took another form in the wider cell). But the barrier through the defect, less the clean wall's, fell in 46 of the 47 that have one, on average by about 100% of its mean size, and in nine enough to change its sign. For three defects in PbTiO₃, at 2.25 times the area, those two changes were 27% and 87%. For six at HfO₂'s Pbca wall, at twice the area, they were 7% and 104%, and for a charged vacancy the second changed sign. At another of HfO₂'s (010) walls three bindings fell by 8 to 38%, most for a charged vacancy that had held the wall partway through a step. So barriers, and such bindings, hold only for the cell that is named. Other walls of fluorites, and the niobates, hadn't been compared so. In 16 cases VASP's bindings on the same structures differed by 4% on average. Three times as many shaken copies changed none of 15 defects in AlN, HfO₂ and PbTiO₃ by over 1 meV, but shakes can miss a lower form altogether. Only fluorites can have had such starts, and the method says if they did. ", "series": ["The 180° wall on (10-10), the zigzag inversion boundary IDB*, in ZnO, on its own relaxed lattice, with a defect at (0.333, 0.667, 0) of the non-polar parent's cell, in a supercell of 216 sites, changing the defect"], "lab_check": "No measured barrier or binding energy was found, nor any directly measured wall energy, so those are unchecked. The main method met five of six marks on walls' structure and gap, which were set beforehand. At GaN's (10-10) wall one domain's Ga layers lie 7.5 pm along c from the other's N layers, against a measured 8 ± 1 (7% less), and the wall expands by 4.7 pm, against 0 ± 4, which is the miss (1.7% of the planes' spacing; Labat et al., doi:10.1021/acsnano.5b03857). That plane is lower than (11-20), as is seen. The gap there is unchanged within 0.4%, where luminescence suggests a fall of 0.55% (arXiv:1607.04036). That met its mark only barely, so small changes of a gap shouldn't be trusted. In GaN with 31% Sc, the steps between facing columns are 2% larger for the metals, and 15% smaller for N, than those imaged in a film that its authors modelled at that share (arXiv:2312.08645).", "frame": "The wall lies in the xy plane, with the domain A above it and B below, and a step moves it upwards, so that B grows. From the non-polar parent, A's cations are shifted against its anions towards +x, and B's towards −x, and at a 90° wall both towards +z as well. A row is a line of atoms along x.", "meanings": "The binding energy is how far the lowest of the wall's places lies below the defect deep in the domain that it prefers. It's about zero or negative for a defect that repels the wall. The highest climb is the largest rise from any place to a later one as the wall passes, where steps beyond those calculated are taken to have the clean barrier.", "binding_energy_eV": {"r²SCAN+rVV10": 0.066, "r²SCAN": 0.066, "PBEsol": 0.06, "LDA": 0.067, "HSE06": 0.071}, "energy_deep_in_B_less_that_deep_in_A_eV": {"r²SCAN+rVV10": 0.0, "r²SCAN": 0.0, "PBEsol": 0.0, "LDA": 0.0, "HSE06": 0.0}, "clean_wall's_barrier_eV": {"r²SCAN+rVV10": 1.5, "r²SCAN": 1.477, "PBEsol": 1.46, "LDA": 1.59, "HSE06": 1.474}, "barrier_of_the_step_through_the_defect_upwards_and_downwards_eV": {"r²SCAN+rVV10": [1.515, 1.395], "r²SCAN": [1.496, 1.374], "PBEsol": [1.481, 1.368], "LDA": [1.59, 1.466], "HSE06": [1.488, 1.359]}, "highest_climb_to_pass_the_defect_upwards_and_downwards_eV": {"r²SCAN+rVV10": [1.566, 1.576], "r²SCAN": [1.544, 1.554], "PBEsol": [1.52, 1.525], "LDA": [1.658, 1.666], "HSE06": [1.547, 1.555]}, "agreement": "The methods agree on the sign of the defect's binding energy to the wall, and span 15% of the largest value. The methods agree on the sign of the barrier of the step through the defect, as the mean of its two directions, less the clean wall's, and span 42% of the largest value. The methods agree on the sign of the highest climb to pass the defect, in the harder direction, less the clean wall's barrier, and span 20% of the largest value.", "as_the_wall_passes": {"states": ["defect deep in A", "wall 3.7 Å below the defect", "top of band 1", "wall 0.9 Å below the defect", "top of band 2", "wall 1.9 Å above the defect", "top of band 3", "wall 4.7 Å above the defect", "defect deep in B"], "energies_eV": {"r²SCAN+rVV10": [0.0, -0.016, 1.51, -0.066, 1.449, 0.054, 1.495, 0.012, 0.0], "r²SCAN": [0.0, -0.016, 1.488, -0.066, 1.43, 0.056, 1.475, 0.012, 0.0], "PBEsol": [0.0, -0.016, 1.465, -0.06, 1.421, 0.053, 1.457, 0.011, 0.0], "LDA": [0.0, -0.016, 1.599, -0.067, 1.522, 0.056, 1.586, 0.012, 0.0], "HSE06": [0.0, -0.017, 1.484, -0.071, 1.418, 0.058, 1.476, 0.012, 0.0]}}, "in_r²SCAN+rVV10": {"clean_wall_energy_mJ_per_m2": 185, "single_domain": {"lattice_Å": {"a": 3.226, "c": 5.195}, "change_of_polarisation_as_the_wall_passes_by_Berry_phases_µC_per_cm2": 170.3}, "deep_in_A": {"Li in place of Zn": {"distances_to_the_nearest_counter_ions_Å": [1.96, 1.96, 1.96, 1.96, 3.27], "Bader_charge": 0.89}, "furthest_move_of_a_host_atom": "Zn, by 0.08 Å"}, "deep_in_B": {"Li in place of Zn": {"distances_to_the_nearest_counter_ions_Å": [1.96, 1.96, 1.96, 1.96, 3.27], "Bader_charge": 0.89}, "furthest_move_of_a_host_atom": "Zn, by 0.08 Å"}, "at_the_lowest_of_the_wall's_places": {"Li in place of Zn": {"distances_to_the_nearest_counter_ions_Å": [1.94, 1.94, 1.96, 2.03, 3.27], "Bader_charge": 0.89}, "furthest_move_of_a_host_atom": "Zn, by 0.09 Å"}}, "from_the_last_filled_level_to_the_first_empty_one_on_the_k-mesh_deep_in_A_deep_in_B_and_at_the_lowest_place_eV": {"about": "The charged sheet bends the bands across this cell, which can narrow these by 1 eV or more, and in a squat cell its images can widen them. So they're neither the crystal's gap nor a lone defect's level.", "r²SCAN+rVV10": [1.85, 1.85, 1.78], "HSE06": [3.03, 3.03, 2.95], "with_the_walls_and_no_defect": {"r²SCAN+rVV10": 2.0, "HSE06": 3.25}}, "structure_in_r²SCAN+rVV10": {"about": "The atoms within 3.9 Å of the defect at the lowest of the wall's places, in Å from it.", "atoms": ["Li 0.000 0.000 0.000", "O -0.620 -1.601 0.902", "O -0.620 1.601 0.902", "O -0.107 0.001 -1.961", "O 2.027 0.000 -0.012", "Zn 1.863 0.001 -1.925", "Zn -2.553 -1.588 0.874", "Zn -2.553 1.588 0.874", "Zn 2.548 1.598 0.885", "Zn 2.548 -1.598 0.884", "Zn -0.005 1.598 2.723", "Zn -0.005 -1.598 2.723", "Zn -0.047 -3.186 0.002", "Zn -0.047 3.186 0.002", "O -3.266 0.000 0.002", "Zn -0.682 -1.589 -2.838", "Zn -0.682 1.591 -2.838", "O -0.621 0.000 3.712", "O 1.973 1.616 2.785", "O 1.973 -1.617 2.784", "Zn -3.241 0.001 -1.949", "O -0.087 -3.231 -1.973", "O -0.087 3.232 -1.973", "O 1.990 -3.234 -0.018", "O 1.990 3.234 -0.018"]}, "run_times": ["r²SCAN+rVV10 relaxation of the unit cell in our DFT code, with starts or steps proposed by the learned potential PET-MAD, and its Berry phases (4 atoms): 22 s on 8 vCPUs (AMD EPYC).", "r²SCAN+rVV10 relaxations and elastic bands of a clean wall in our DFT code, with starts or steps proposed by the learned potential PET-MAD (36 atoms): 310 s on 8 vCPUs (AMD EPYC).", "r²SCAN+rVV10 single points in our DFT code, with a search for lower electronic states (36 atoms): 49 s on 8 vCPUs (AMD EPYC).", "r²SCAN+rVV10 relaxations and elastic bands of the clean wall in the defect's cell, in our DFT code, with starts or steps proposed by the learned potential PET-MAD (216 atoms): 1,826 s on 32 vCPUs (AMD EPYC).", "r²SCAN+rVV10 relaxations of the defect with the wall at one place, in our DFT code, with starts or steps proposed by the learned potential PET-MAD, 6 runs (216 atoms): 175 to 239 s each on 16 vCPUs (AMD EPYC, Intel Xeon).", "r²SCAN+rVV10 relaxations in our DFT code, where the defect's forms at the wall's places differed, from each other's: 10 s on 16 vCPUs (AMD EPYC).", "r²SCAN+rVV10 elastic bands of one step of the wall, in our DFT code, with starts or steps proposed by the learned potential PET-MAD, 3 runs (216 atoms): 1,129 to 1,910 s each on 16 vCPUs (AMD EPYC).", "r²SCAN+rVV10 single points in our DFT code, with a search for lower electronic states, 2 runs (216 atoms): 296 to 1,240 s each on 16 vCPUs (AMD EPYC, Intel Xeon).", "r²SCAN relaxation of the unit cell in our DFT code, with starts or steps proposed by the learned potential PET-MAD, and its Berry phases (4 atoms): 23 s on 8 vCPUs (AMD EPYC).", "r²SCAN single points in our DFT code, with a search for lower electronic states, 2 runs (216 atoms): 309 to 497 s each on 16 vCPUs (AMD EPYC).", "PBEsol relaxation of the unit cell in our DFT code, with starts or steps proposed by the learned potential PET-MAD, and its Berry phases (4 atoms): 19 s on 8 vCPUs (AMD EPYC).", "PBEsol single points in our DFT code, with a search for lower electronic states, 2 runs (216 atoms): 269 to 446 s each on 16 vCPUs (AMD EPYC).", "LDA relaxation of the unit cell in our DFT code, with starts or steps proposed by the learned potential PET-MAD, and its Berry phases (4 atoms): 22 s on 8 vCPUs (AMD EPYC).", "LDA single points in our DFT code, with a search for lower electronic states, 2 runs (216 atoms): 228 to 442 s each on 16 vCPUs (AMD EPYC).", "HSE06 relaxation of the unit cell in our DFT code, with starts or steps proposed by the learned potential PET-MAD (4 atoms): 25 s on 8 vCPUs (AMD EPYC).", "HSE06 single points in our DFT code, with a search for lower electronic states, 2 runs (216 atoms): 111 to 190 s each on one H200."]}